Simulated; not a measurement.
{"material": "amorphous SiO₂/largely crystalline HfO₂ with an oxide layer of 75% Ge and 25% B", "family": "dipole layers between amorphous silica and largely crystalline hafnia", "design": {"dopant": "Ge", "codopant": "B", "share": 25}, "added_cations_1e14_per_cm2": {"B": 1.81, "Ge": 5.44}, "method": "Learned potentials made this structure. NEP89 quenched the two films, and PET-MAD relaxed them, and then, with every mass set to 25 u, melted the middle of the stack at 5000 K, held it at 3200 K for 4.5 ps, cooled it to 1400 K in 9 ps and then to 100 K, and relaxed it. r²SCAN at 500 eV (PAW, Γ point, dipole correction) then relaxed it for up to 12 steps, towards 0.12 eV/Å. Atoms tagged 0 stayed where the potentials put them, and those tagged 2 moved as one body. The undoped stacks' and crystalline oxides' values were calculated beforehand in the DFT code, with the same PAW files. A threshold shift is the vacuum step of a blank, which is the same stack with a layer of HfO₂, less this stack's.", "check_against_measurements": "This method missed its check: for six elements, differences between mean shifts were 0.32 V off, where 0.25 was allowed and predicting no change gives 0.44. That supports a large change's direction, and not its size. The other quantities are unchecked. No measured shift was compared for B. No measured shift was compared for Ge.", "limits": "There is no silicon channel, gate metal or fixed charge, and the layer was put at the interface by hand. The potentials have no explicit long-range electrostatics. PET-MAD's energies favour large dipoles more than r²SCAN's do, so it probably exaggerates differences between layers. The slab's free faces can set its gap. The melt's height is fixed by an assumed volume for each oxide, which the added thickness mostly repeats.", "note": "This is one small glass. Its step scatters from glass to glass by 0.6 to 1.2 V, depending on the layer, so only the mean of many is a prediction. A state's shares are as the DFT code divides it among the atoms, and another division would give other shares.", "zero_of_the_shifts": "The blank only adds HfO₂ to HfO₂, which should shift nothing, yet its vacuum step lies 0.26 ± 0.05 V from that of the stack with no layer, for an unknown cause. So the zero of these shifts is unsure by about that much, and those from the blank were mostly more negative than the measured ones. This layer's mean shift is negative from the blank and positive from the stack with no layer, so the calculation doesn't show which way it moves a threshold.", "threshold_shift_of_all_cells_V": {"mean": -0.161, "standard_error": 0.087, "cells": 124, "mean_from_the_stack_with_no_layer": 0.099}, "r2SCAN": {"vacuum_step_hafnia_less_silica_eV": -0.939, "slab_gap_eV": 3.947, "highest_filled_state_shares": {"Si": 0.0, "O": 0.96, "Hf": 0.04, "B": 0.0, "Ge": 0.0}, "lowest_empty_state_shares": {"Si": 0.05, "O": 0.61, "Hf": 0.11, "B": 0.0, "Ge": 0.23}, "threshold_shift_V": -0.541, "largest_force_left_eV_per_angstrom": 0.506, "dopants": {"B": {"effective_coordination_number": 3.47, "oxygen_bond_angstrom": 1.427, "share_of_its_oxygens_on_Si": 0.14, "share_of_its_oxygens_on_Hf": 0.86}, "Ge": {"effective_coordination_number": 3.94, "oxygen_bond_angstrom": 1.746, "share_of_its_oxygens_on_Si": 0.35, "share_of_its_oxygens_on_Hf": 0.6}}, "Si_O_Si_bridges": 42, "oxygens_on_one_Si": 12, "O_O_bonds": 0}, "structure_from_the_learned_potentials": {"cell_angstrom": [10.5, 10.5, 29.0], "elements": "Si O Si O O O O O O Si O O Si O O O Si O O O Si O O O Si O O O O O Si O Si Si Si Si Si Si O O O O O Si Si O O O Si O O Si O Si Si O O Si O Si O O O O Si O O O O O Si O O Hf O O O O O O O O Hf Hf O Hf O O Hf O O O O O O O O O Hf Hf Hf Hf Hf Hf Hf O Hf O O O O O Hf Hf Hf Hf O O O Hf O O O Hf O O O Hf O O O O O Hf Hf O O O O Hf O Hf O O B O Ge O O O O Ge O O O Ge O O Ge O O O Ge O B O Ge", "tags": "00101001100001000111111100000101000011100011011011010110011001000110111021122122111211212121211222121211122111121121221122221122221212211212122111111111111111111111111", "positions_angstrom": [[4.132, 8.754, 5.929], [2.688, 8.373, 5.228], [10.011, 9.679, 11.551], [7.721, 10.191, 6.291], [8.614, 10.439, 11.144], [3.812, 10.216, 6.537], [1.936, 1.716, 6.048], [4.522, 2.803, 10.219], [4.58, 9.001, 12.115], [5.612, 3.394, 6.641], [0.353, 2.418, 8.138], [10.269, 0.332, 6.644], [8.254, 7.881, 8.465], [9.724, 2.606, 10.306], [8.756, 3.938, 7.9], [3.432, 5.638, 8.348], [9.342, 2.672, 8.731], [1.918, 2.48, 10.49], [2.368, 7.941, 12.754], [2.438, 2.184, 13.935], [3.615, 7.796, 11.69], [6.649, 4.823, 10.308], [7.16, 2.327, 10.309], [1.264, 6.27, 9.788], [0.407, 1.832, 6.599], [3.043, 1.366, 8.317], [9.001, 9.326, 8.448], [4.945, 4.82, 6.218], [0.233, 7.231, 5.549], [10.251, 8.118, 11.039], [9.237, 6.753, 5.988], [3.257, 7.827, 10.094], [8.638, 3.799, 6.273], [2.546, 6.866, 8.973], [3.883, 5.871, 6.793], [1.753, 7.31, 6.075], [0.151, 6.505, 10.934], [0.837, 2.48, 14.068], [3.525, 0.498, 10.786], [9.83, 2.774, 5.772], [2.514, 5.866, 5.897], [5.71, 3.415, 8.246], [0.246, 2.274, 12.583], [0.506, 1.89, 11.037], [7.04, 8.724, 6.072], [0.742, 5.788, 12.27], [0.577, 0.255, 10.911], [8.46, 1.379, 8.253], [6.013, 3.373, 9.823], [7.444, 1.626, 12.832], [4.424, 7.41, 6.818], [7.763, 5.951, 10.755], [5.634, 8.903, 5.267], [7.388, 6.465, 13.926], [7.438, 1.052, 11.325], [9.16, 6.843, 7.61], [8.917, 5.226, 5.56], [3.268, 1.824, 9.869], [7.662, 7.308, 9.854], [3.354, 1.25, 6.749], [6.888, 8.104, 7.593], [9.344, 5.595, 10.567], [7.098, 3.296, 5.976], [4.581, 2.198, 6.237], [8.854, 0.055, 7.403], [4.79, 0.926, 13.149], [6.129, 0.162, 11.004], [1.863, 7.658, 7.694], [7.589, 6.306, 12.322], [4.428, 6.413, 11.892], [4.731, 0.04, 11.737], [8.114, 7.74, 5.325], [9.14, 1.542, 23.718], [6.791, 1.328, 14.686], [8.325, 6.223, 17.802], [6.331, 1.539, 23.768], [9.141, 5.044, 23.716], [8.055, 8.595, 19.958], [1.401, 3.291, 21.957], [3.896, 8.54, 23.719], [7.924, 4.947, 20.043], [9.66, 8.445, 16.162], [10.152, 10.036, 15.058], [10.435, 10.289, 23.345], [5.489, 0.75, 16.191], [4.233, 10.173, 19.674], [3.891, 1.547, 23.714], [5.948, 0.475, 19.214], [7.768, 1.541, 22.245], [7.217, 8.051, 14.244], [3.932, 6.79, 21.759], [5.074, 8.378, 19.006], [9.147, 8.542, 23.719], [0.607, 4.037, 14.499], [5.097, 2.892, 14.951], [3.888, 5.044, 23.72], [6.33, 5.04, 23.77], [3.926, 3.298, 21.759], [6.584, 4.927, 18.195], [5.185, 6.791, 23.345], [9.042, 6.83, 19.616], [2.52, 5.042, 22.243], [9.261, 3.38, 19.702], [9.763, 6.526, 16.382], [3.966, 6.734, 19.604], [6.651, 3.291, 21.956], [10.438, 6.791, 23.341], [2.555, 5.209, 19.758], [0.744, 5.32, 17.176], [8.286, 1.621, 20.144], [8.413, 0.992, 17.515], [9.177, 3.29, 21.762], [4.906, 7.969, 16.892], [1.909, 1.412, 18.291], [7.768, 5.041, 22.245], [1.649, 8.731, 18.303], [9.18, 10.289, 21.761], [1.081, 5.042, 23.766], [5.418, 5.49, 19.643], [7.793, 0.006, 19.134], [1.081, 1.54, 23.772], [6.337, 8.542, 23.771], [6.654, 10.29, 21.953], [5.18, 3.291, 23.343], [5.577, 6.192, 17.053], [5.613, 3.281, 17.704], [6.656, 6.792, 21.958], [5.188, 10.289, 23.343], [1.404, 10.291, 21.957], [3.931, 10.288, 21.762], [0.079, 7.557, 18.633], [9.181, 6.792, 21.759], [3.041, 2.344, 16.957], [2.523, 8.542, 22.245], [2.517, 1.542, 22.246], [2.822, 1.267, 20.021], [0.694, 3.037, 18.833], [1.407, 6.793, 21.951], [3.027, 7.312, 17.78], [10.431, 3.29, 23.345], [10.363, 5.168, 19.881], [7.772, 8.541, 22.246], [1.088, 8.54, 23.768], [2.626, 8.574, 20.092], [7.302, 8.938, 15.287], [3.091, 5.242, 14.12], [4.605, 5.349, 13.241], [0.602, 10.452, 18.117], [0.167, 1.484, 15.131], [1.066, 6.831, 14.875], [5.987, 5.664, 14.229], [1.178, 4.824, 18.759], [8.609, 5.937, 14.852], [6.706, 8.779, 16.478], [8.307, 3.373, 17.908], [1.37, 5.438, 13.829], [4.63, 3.749, 12.516], [10.155, 9.624, 13.165], [4.736, 2.257, 16.646], [7.888, 2.508, 15.756], [1.582, 9.447, 15.339], [7.93, 10.167, 14.96], [2.337, 8.124, 14.532], [3.201, 10.176, 17.961], [8.2, 2.267, 17.059], [3.942, 7.966, 15.131], [4.07, 2.496, 13.574]]}, "structure_after_r2SCAN": {"cell_angstrom": [10.5, 10.5, 29.0], "elements": "Si O Si O O O O O O Si O O Si O O O Si O O O Si O O O Si O O O O O Si O Si Si Si Si Si Si O O O O O Si Si O O O Si O O Si O Si Si O O Si O Si O O O O Si O O O O O Si O O Hf O O O O O O O O Hf Hf O Hf O O Hf O O O O O O O O O Hf Hf Hf Hf Hf Hf Hf O Hf O O O O O Hf Hf Hf Hf O O O Hf O O O Hf O O O Hf O O O O O Hf Hf O O O O Hf O Hf O O B O Ge O O O O Ge O O O Ge O O Ge O O O Ge O B O Ge", "tags": "00101001100001000111111100000101000011100011011011010110011001000110111021122122111211212121211222121211122111121121221122221122221212211212122111111111111111111111111", "positions_angstrom": [[4.132, 8.754, 5.929], [2.688, 8.373, 5.228], [9.994, 9.624, 11.678], [7.721, 10.191, 6.291], [8.596, 10.325, 11.146], [3.812, 10.216, 6.537], [1.936, 1.716, 6.048], [4.542, 2.705, 10.216], [4.576, 8.887, 12.072], [5.612, 3.394, 6.641], [0.353, 2.418, 8.138], [10.269, 0.332, 6.644], [8.254, 7.881, 8.465], [9.725, 2.562, 10.297], [8.756, 3.938, 7.9], [3.432, 5.638, 8.348], [9.342, 2.672, 8.731], [1.907, 2.376, 10.545], [2.224, 8.006, 12.677], [2.286, 1.782, 13.843], [3.519, 7.751, 11.686], [6.635, 4.764, 10.384], [7.15, 2.246, 10.255], [1.211, 6.304, 9.758], [0.407, 1.832, 6.599], [3.043, 1.366, 8.317], [9.001, 9.326, 8.448], [4.945, 4.82, 6.218], [0.233, 7.231, 5.549], [10.224, 8.047, 11.207], [9.237, 6.753, 5.988], [3.239, 7.827, 10.08], [8.638, 3.799, 6.273], [2.546, 6.866, 8.973], [3.883, 5.871, 6.793], [1.753, 7.31, 6.075], [0.136, 6.456, 10.96], [0.742, 2.289, 14.036], [3.502, 0.378, 10.683], [9.83, 2.774, 5.772], [2.514, 5.866, 5.897], [5.71, 3.415, 8.246], [0.095, 2.151, 12.574], [0.467, 1.796, 11.043], [7.04, 8.724, 6.072], [0.859, 5.61, 12.158], [0.548, 0.163, 10.952], [8.46, 1.379, 8.253], [6.015, 3.325, 9.82], [7.328, 1.478, 12.72], [4.424, 7.41, 6.818], [7.7, 5.972, 10.802], [5.634, 8.903, 5.267], [7.174, 6.338, 13.905], [7.401, 0.924, 11.223], [9.16, 6.843, 7.61], [8.917, 5.226, 5.56], [3.256, 1.764, 9.871], [7.653, 7.272, 9.825], [3.354, 1.25, 6.749], [6.888, 8.104, 7.593], [9.28, 5.575, 10.692], [7.098, 3.296, 5.976], [4.581, 2.198, 6.237], [8.854, 0.055, 7.403], [4.744, 0.82, 12.977], [6.112, 0.022, 10.835], [1.863, 7.658, 7.694], [7.396, 6.521, 12.296], [4.211, 6.315, 11.891], [4.722, -0.103, 11.591], [8.114, 7.74, 5.325], [8.766, 1.361, 23.342], [6.559, 1.053, 14.48], [8.082, 6.024, 17.486], [5.956, 1.359, 23.392], [8.766, 4.863, 23.34], [7.742, 8.415, 19.585], [1.026, 3.11, 21.581], [3.522, 8.36, 23.343], [7.591, 4.764, 19.68], [8.927, 8.25, 15.844], [9.895, 10.016, 15.271], [10.061, 10.108, 22.969], [5.199, 0.526, 15.984], [3.84, 10.037, 19.339], [3.517, 1.366, 23.338], [5.536, 0.349, 18.839], [7.394, 1.36, 21.869], [6.813, 7.735, 14.688], [3.558, 6.609, 21.383], [4.773, 8.258, 18.714], [8.772, 8.362, 23.343], [0.628, 3.852, 14.443], [4.875, 2.738, 14.797], [3.514, 4.863, 23.344], [5.956, 4.859, 23.394], [3.551, 3.117, 21.383], [6.317, 4.776, 17.878], [4.811, 6.61, 22.969], [8.79, 6.687, 19.266], [2.145, 4.861, 21.867], [8.891, 3.132, 19.356], [9.545, 6.333, 16.156], [3.629, 6.591, 19.247], [6.277, 3.11, 21.58], [10.063, 6.61, 22.965], [2.231, 5.046, 19.438], [0.486, 5.086, 16.888], [7.893, 1.392, 19.711], [8.24, 0.861, 17.138], [8.803, 3.109, 21.386], [4.891, 7.924, 16.628], [1.529, 1.226, 17.861], [7.393, 4.86, 21.869], [1.426, 8.537, 17.742], [8.806, 10.109, 21.385], [0.707, 4.861, 23.39], [5.088, 5.375, 19.252], [7.333, -0.259, 18.595], [0.706, 1.359, 23.396], [5.963, 8.362, 23.395], [6.28, 10.109, 21.577], [4.806, 3.11, 22.967], [5.455, 6.122, 16.697], [5.362, 3.105, 17.48], [6.282, 6.612, 21.582], [4.814, 10.108, 22.967], [1.03, 10.111, 21.581], [3.556, 10.107, 21.386], [-0.214, 7.394, 18.121], [8.806, 6.612, 21.383], [2.79, 2.229, 16.736], [2.149, 8.361, 21.869], [2.142, 1.361, 21.87], [2.364, 1.073, 19.637], [0.34, 2.813, 18.527], [1.032, 6.612, 21.575], [2.886, 7.182, 17.36], [10.057, 3.109, 22.969], [10.03, 4.981, 19.552], [7.398, 8.36, 21.87], [0.713, 8.359, 23.392], [2.27, 8.4, 19.671], [7.497, 8.698, 15.568], [2.988, 5.375, 14.24], [4.385, 5.207, 13.203], [0.22, 10.233, 17.449], [0.079, 1.414, 15.203], [0.807, 6.704, 14.708], [5.893, 5.323, 14.02], [0.856, 4.58, 18.479], [8.479, 5.694, 14.618], [6.781, 8.894, 16.806], [8.039, 3.244, 17.533], [1.29, 5.281, 13.78], [4.064, 3.664, 12.429], [10.127, 9.688, 13.299], [4.494, 2.056, 16.454], [7.63, 2.363, 15.409], [1.212, 9.0, 15.552], [7.736, 9.98, 14.822], [2.138, 7.975, 14.458], [2.844, 10.062, 17.603], [7.974, 2.138, 16.698], [3.789, 8.074, 14.941], [3.86, 2.29, 13.454]]}, "run_times": ["melt and quench of 2 cells with the learned potential PET-MAD, 64 runs (167 atoms): 2,628 to 5,734 s each on 4 vCPUs (AMD EPYC, Intel Xeon).", "r²SCAN relaxation, 127 runs (167 atoms): 89 to 947 s each on 16 vCPUs (AMD EPYC, Intel Xeon).", "HSE06 single point, 4 runs (167 atoms): 550 to 1,149 s each on 16 vCPUs (AMD EPYC, Intel Xeon)."]}